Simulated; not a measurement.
{"formula": "La2CF2", "space_group": "P-3m1", "property": "orbital make-up of the electronic states", "method": {"name": "r²SCAN, with Löwdin's projections of the states", "program": "our DFT code", "known_error": "In our tests on 61 crystals, our DFT code and VASP agreed within 0.05 eV on a centre and 1 point on a share nine times in ten, but another choice of orbitals often changes a share by 10 to 60% of itself, and typically moves a centre by 0.1 eV, or by 0.3 for an early metal's d and 0.7 for a metal's p."}, "notes": ["Our DFT code projects the states on free atoms' orbitals, made orthogonal by Löwdin's method, and our own script averages over energy, so counts and shares are approximate.", "A shell's centre is the mean energy of the middle 80% of its filled states, over all its element's atoms, and its marks are the means around their 10% and 90% points. Its count includes its share of the bonds, so a formally empty shell has one too.", "What a shell has below the lowest energy that is counted, as in the 2s bands of N, O and F, is left out, so its count can be short.", "Energies are from the valence-band top, and states are counted down to −12 eV. A shell may have gaps between its marks, so its centre is a mean and needn't be a level. Weight in a distant band can pull a mark far out, and the centre too.", "The shares of the highest filled and the lowest empty state are means over any states that are degenerate with them. Those within 0.3 eV can differ, since a flatter band nearby can outweigh that state.", "The rest of the states lies in shells that aren't named, such as most elements' outer s, or in no orbital, as between the atoms. Most metals' empty p shells aren't projected on, so their neighbours' counts and shares take in part of that weight.", "The d shell of La is wide enough to take in part of the neighbours' states, so its weight in the filled states can be too high.", "The f shell of La is empty in the free atom, so its count is mixed in from other states, and its weight in the filled states depends much on the projection.", "r²SCAN puts the empty f levels of La too low, so their share of the lowest empty states can be too high."], "structure": {"cell": {"a": 3.948, "c": 6.756}, "sites": [["La", "2d", "1/3", "2/3", 0.219], ["C", "1a", 0, 0, 0], ["F", "2d", "1/3", "2/3", 0.6133]], "relaxed_in": "r²SCAN", "starting_structure": "a calculated one from the Open Quantum Materials Database"}, "values": {"filled_shells": {"La 5d": {"electrons_per_atom": 1.5, "centre_eV": -2.46, "lower_mark_eV": -7.6, "upper_mark_eV": -0.1}, "La 4f": {"electrons_per_atom": 0.2, "centre_eV": -1.82, "lower_mark_eV": -6.8, "upper_mark_eV": -0.1}, "C 2p": {"electrons_per_atom": 3.3, "centre_eV": -0.35, "lower_mark_eV": -0.8, "upper_mark_eV": -0.1}, "F 2p": {"electrons_per_atom": 5.5, "centre_eV": -6.42, "lower_mark_eV": -7.0, "upper_mark_eV": -5.9}}, "shares_within_0.3_eV_of_the_valence_band_top_percent": {"C 2p": 58, "La 5d": 31, "La 4f": 5, "F 2p": 1, "the rest": 5}, "shares_within_0.3_eV_of_the_conduction_band_bottom_percent": {"La 5d": 88, "La 4f": 5, "F 2p": 5, "C 2p": 1, "the rest": 1}, "shares_of_the_highest_filled_state_percent": {"C 2p": 63, "La 5d": 27, "La 4f": 2, "F 2p": 1, "the rest": 7}, "shares_of_the_lowest_empty_state_percent": {"La 5d": 92, "F 2p": 5, "La 4f": 2, "the rest": 1}}, "ground_state": {"method": "r²SCAN", "program": "our DFT code", "energy_above_hull_meV_per_atom": 4, "magnetic_order": "none"}, "notes_on_the_results": {"notes": ["The remaining notes are on the crystal's structure and ground state.", "At its size, the gap in r²SCAN is typically 20 to 40% too narrow, by our tests, and can be under half the real one."]}, "run_times": {"this_property": ["Our DFT code, r²SCAN single point with density of states (5 atoms, 256 k-points, 2,048-point k-mesh for the density of states): 16 s on 4 vCPUs (AMD EPYC)."]}}